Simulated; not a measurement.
{"formula": "BaCdSb2", "space_group": "I4/mmm", "property": "surface energy and work function", "of": {"face": "(1 0 1)", "termination": "half a plane of Sb, with Sb at 0.78 Å and Cd at 1.12 Å beneath it as cut"}, "method": {"name": "r²SCAN+rVV10 on a slab", "program": "dft", "known_error": "In our r²SCAN tests, work functions were 0.2 eV too low on average and up to 0.7 (37 faces of 16 crystals), and five elements' mean surface energies within 21% of measurement; compounds' are untested."}, "notes": ["The surface stress is rough: in our test on one face of a metal, it went from 0.8 to 1.9 N/m with the mesh and the thickness.", "The cut leaves half of one plane on each side, and a face that ends in a whole plane can have very different values.", "The cut breaks 10.6 Ba–Sb (3.57 Å), 3.5 Cd–Cd (3.22 Å), 3.5 Cd–Sb (2.93 Å) and 3.5 Sb–Sb (3.22 Å) bonds per nm², for the two new faces together.", "The slab is bare and stoichiometric. A learned potential (PET-OMat) chose its cut and starting positions, from which r²SCAN+rVV10 relaxed it, with its middle held. A reconstruction may have been missed, and no other thickness was tried.", "The values leave out spin–orbit coupling.", "The remaining notes are on the crystal's structure and ground state.", "A real form can lie above another if it is made at high pressure or temperature. DFT can also misrank two forms, as r²SCAN puts rutile above anatase, and hcp Co above bcc."], "caution": "Some of these results are doubtful; see the notes after them.", "values": {"surface_energy_J_per_m2": 0.67, "work_function_eV": 3.97, "tensile_surface_stress_averaged_over_directions_N_per_m": 0.2, "outer_atoms_move_out_from_slab_middle_A": {"Sb": -0.17}}, "structure": {"cell": {"a": 4.553, "c": 24.508}, "sites": [["Ba", "4e", 0, 0, 0.1122], ["Cd", "4d", 0, 0.5, 0.25], ["Sb", "4c", 0, 0.5, 0], ["Sb", "4e", 0, 0, 0.3251]], "relaxed_in": "r²SCAN+rVV10", "starting_structure": "a calculated one from the Materials Project", "slab": {"atoms": 48, "thickness_A": 13.4, "surface_cell": {"a": 4.55, "b": 24.93, "gamma": 90.0}}}, "ground_state": {"method": "r²SCAN+rVV10", "program": "dft", "energy_above_hull_meV_per_atom": 16, "magnetic_order": "none"}, "notes_on_the_results": {"notes": ["Relaxed in a learned potential, the crystal itself gains a little by distorting, which may have lowered this surface energy by up to 0.03 J/m².", "Another cut of this face gives 0.66 J/m², as the mean of its two sides.", "The remaining notes are on the crystal's structure and ground state.", "The crystal lies 16 meV per atom above another structure of this formula, one from our own calculations in space group Imm2."]}, "run_times": {"this_property": ["The learned potential PET-OMat, first guess at the structure, which DFT may not use (8 atoms): 7 s on 4 vCPUs (AMD EPYC).", "The learned potential PET-OMat, screening and relaxations of candidate slabs, 3 runs (at most 112 atoms): from 28 s (1 face) to 2.8 min (13 faces) on 16 vCPUs, summing to 4.1 min.", "r²SCAN+rVV10 relaxation in a fixed cell, 5 runs (cell with vacuum): from 44 s (16 atoms, 36 k-points, 5 steps) to 4.7 min (64 atoms, 16 k-points, 7 steps) on 16 vCPUs (AMD EPYC), summing to 12 min.", "r²SCAN+rVV10 single point, 10 runs: from 25 s (8 atoms, 960 k-points) to 2.8 min (64 atoms, 24 k-points, cell with vacuum) on 16 vCPUs (AMD EPYC), summing to 11 min.", "Together these used 7.0 vCPU-hours.", "These runs were for 5 cuts of its faces together."]}}